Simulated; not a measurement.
{"formula": "Cs3ZnCl5", "space_group": "I4/mcm", "property": "Seebeck coefficient against doping and temperature", "of": {"carriers": "electrons"}, "method": {"name": "Boltzmann equation at a constant relaxation time, on HSE06's bands with spin–orbit coupling, as our own script fitted them to its levels and r²SCAN's", "program": "The DFT code and BoltzTraP2 26.3.1", "known_error": "In our only tests with gaps over 1 eV in r²SCAN, on three oxides and TiCoSb, whose gaps reach 2.2 eV, it fell short of all 14 measured coefficients, typically by a third."}, "notes": ["BoltzTraP2 interpolated the bands from 68 k-points that symmetry leaves distinct, and misses further points near the edges by about 2 meV.", "Each mass is that of one parabolic band with as many electrons and the same conductivity or Seebeck coefficient.", "The values without an axis are for grains of all orientations side by side.", "While one sign of carrier conducts, the coefficient depends on how the relaxation time changes with energy, and not on its length. The second set of values has scattering in proportion to the density of states, which in doped crystals missed measurements by more, nearly always falling short, and sometimes had the wrong sign.", "The highest power factor is sought among the dopings of 10¹⁷ to 10²¹ per cm³ that give the coefficient the carriers' own sign, and leave the Fermi level within 0.5 eV of the gap.", "Doping only moves the Fermi level in the static crystal's bands, which is crude at 10²¹ per cm³. Phonon drag and polarons are left out, and whether the crystal can be so doped or so heated isn't calculated.", "The remaining notes are on the crystal's structure and ground state.", "The gap of a halide in r²SCAN+rVV10 is typically 25 to 35% too narrow, by our tests."], "caution": "Some of these results are doubtful; see the notes after them.", "structure": {"cell": {"a": 9.095, "c": 14.392}, "sites": [["Cs", "4a", 0, 0, 0.25], ["Cs", "8h", 0.161, 0.661, 0], ["Zn", "4b", 0, 0.5, 0.25], ["Cl", "4c", 0, 0, 0], ["Cl", "16l", 0.1423, 0.6423, 0.342]], "relaxed_in": "r²SCAN+rVV10", "starting_structure": "a measured one from the Crystallography Open Database"}, "values": {"net_doping_per_cm3": [1e+18, 1e+19, 1e+20, 1e+21], "seebeck_coefficient_microvolt_per_K": {"300 K": [-382, -194, -59, null], "600 K": [-473, -278, -110, null], "900 K": [-526, -330, -149, null]}, "seebeck_coefficient_with_scattering_by_density_of_states_microvolt_per_K": {"300 K": [-332, -151, -35, null], "600 K": [-422, -229, -71, null], "900 K": [-473, -277, -102, null]}, "seebeck_coefficient_by_axis_microvolt_per_K": {"a": {"300 K": [-382, -194, -59, null], "600 K": [-473, -278, -109, null], "900 K": [-526, -330, -149, null]}, "c": {"300 K": [-383, -194, -60, null], "600 K": [-473, -279, -110, null], "900 K": [-527, -331, -150, null]}}, "conductivity_over_relaxation_time_1e18_per_ohm_m_s": {"300 K": [0.065, 0.65, 6.0, null], "600 K": [0.062, 0.62, 5.8, null], "900 K": [0.06, 0.59, 5.6, null]}, "conductivity_over_relaxation_time_by_axis_1e18_per_ohm_m_s": {"a": {"300 K": [0.063, 0.62, 5.8, null], "600 K": [0.06, 0.6, 5.6, null], "900 K": [0.057, 0.57, 5.4, null]}, "c": {"300 K": [0.07, 0.69, 6.4, null], "600 K": [0.067, 0.66, 6.3, null], "900 K": [0.064, 0.64, 6.0, null]}}, "fermi_level_above_the_conduction_band_bottom_eV": {"300 K": [-0.05, 0.02, 0.17, null], "600 K": [-0.15, -0.03, 0.16, null], "900 K": [-0.28, -0.1, 0.14, null]}, "conductivity_mass_in_electron_masses": {"300 K": [0.43, 0.44, 0.47, null], "600 K": [0.45, 0.45, 0.48, null], "900 K": [0.47, 0.48, 0.5, null]}, "seebeck_mass_in_electron_masses": {"300 K": [0.42, 0.42, 0.43, null], "600 K": [0.43, 0.43, 0.43, null], "900 K": [0.43, 0.43, 0.44, null]}, "highest_power_factor_over_relaxation_time_1e10_W_per_m_K2_s": {"300 K": 2.7, "600 K": 7.2, "900 K": 13}, "doping_at_that_power_factor_per_cm3": {"300 K": 2e+19, "600 K": 7e+19, "900 K": 1e+20}, "seebeck_coefficient_at_that_power_factor_microvolt_per_K": {"300 K": -131, "600 K": -136, "900 K": -144}, "gap_of_these_bands_eV": 5.84}, "ground_state": {"method": "r²SCAN+rVV10", "program": "dft", "energy_above_hull_meV_per_atom": 0, "magnetic_order": "none"}, "notes_on_the_results": {"notes": ["The bands are r²SCAN's, corrected by a fit to HSE06's own levels at 34 k-points. Near the edges the fit misses a point that is left out of it by about 1 meV, on average.", "The bands have a gap of 5.84 eV, against a gap of 5.11 eV in r²SCAN with spin–orbit coupling.", "Within 0.3 eV of their bottom, the conduction bands have minima at Γ (one valley).", "A null Seebeck coefficient at one doping is where the Fermi level would lie over 0.5 eV beyond the gap, which wasn't calculated."]}, "run_times": {"this_property": ["r²SCAN single point, 2 runs (18 atoms): 13 s (16 k-points) and 20 s (75 k-points) on 4 vCPUs (AMD EPYC).", "r²SCAN single point with band energies (18 atoms, 16 k-points, bands at 37 k-points): 11 s on 16 vCPUs (AMD EPYC).", "r²SCAN single point with band energies (18 atoms, 16 k-points, bands at 17 k-points): 23 s on 4 vCPUs (AMD EPYC).", "r²SCAN+SOC single point with band energies, 4 runs (18 atoms, 16 k-points): from 13 s (bands at 4 k-points) to 75 s (bands at 67 k-points) on 16 vCPUs (AMD EPYC), summing to 2.2 min.", "Gaussian-process model of a hybrid's correction to the bands, 3 runs: 1 to 2 s each on 4 vCPUs (AMD EPYC), summing to 5 s.", "HSE06+SOC single point with band energies, 3 runs (18 atoms, 2×2×2 k-mesh, light settings): from 62 s (bands at 9 k-points) to 76 s (bands at 12 k-points) on 32 vCPUs (AMD EPYC), summing to 3.5 min.", "BoltzTraP2, band interpolation and Boltzmann transport (18 atoms, 20 bands, 68 irreducible k-points): 5 s on 4 vCPUs (AMD EPYC).", "BoltzTraP2, band interpolation and search for valleys (18 atoms, 20 bands, 68 irreducible k-points): 2 s on 4 vCPUs (AMD EPYC).", "Together these used 2.6 vCPU-hours."]}}